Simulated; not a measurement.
{"material": "amorphous Tm₀.₉Y₀.₁O₁.₅ on GaN", "family": "amorphous insulators on GaN and silicon carbide", "design": {"channel": "GaN", "host": "Tm", "guest": "Y", "share": 0.1, "nitrogen": 0}, "what": "one periodic stack of amorphous Tm₀.₉Y₀.₁O₁.₅ and GaN(0001), with two interfaces", "formula": "Ga120Tm36Y4H18N120O69", "method": "Quenched from the melt with the learned potential PET-MAD, and partly relaxed in r²SCAN (our DFT code) with the channel's inner planes held. The barriers use this stack's line-up, HSE06 edges for the channel, and dielectric-dependent PBE0 edges for the vibrating glass. The channel is two mirrored halves, whose backs are capped with hydrogen and face each other across a gap.", "check_against_measurements": {"summary": "Barriers for holes were compared with 18 photoemission values from three groups, mostly of simple oxides on GaN. A change of insulator within one group's values was 0.63 eV off, against 1.03 eV for predicting no change, but among the metal oxides alone it was hardly better than predicting no change. Barriers for electrons failed the same check (1.6 eV off, no better than no change), and oxynitrides, the interface's own dipole and the other properties are unchecked.", "properties": {"barrier for holes": {"bar": "missed, with an error in a change of 0.63 eV, where 0.5 was allowed and predicting no change gives 1.03", "least_change_taken_as_resolved": "0.65 eV"}}, "failed": {"barrier for electrons": "an error in a change of 1.63 eV, against a bar of 0.50 and 1.60 for predicting no change"}}, "known_limit": "Against 12 measured cases on GaN and SiC, ten of this method's conduction edges were within about 0.8 eV, as often high as low. MgO's was about 3 eV too low, and that of an oxide of Al and Ti 1.5 eV too high. So a change in the barrier for electrons between insulators was no better than predicting none. Where our DFT code holds a lanthanide's 4f shell in the core, it uses pslibrary's PAW files with an added f projector. That projector was set by agreement with VASP, so a repeat in VASP isn't wholly independent.", "caveats": ["The learned potential treated Tm as Lu. DFT has Tm with its 4f shell in the core, so the edges leave out any 4f levels.", "By our own rule, a cell is partly crystallised if its cations' strongest Bragg peak is over half a perfect crystal's. Glassy ones have 0.15 to 0.4 of it, and some lie between.", "The hybrid's gaps of these glasses can miss those of real films by about 2 eV either way. Silica's is 9.9 eV against a measured 8.9 (Afanas'ev and Stesmans, 2000), and MgO's barriers on GaN are 2.3 eV for holes and 0.1 for electrons, against a measured 1.2 and 2.8 (Supardan and colleagues, 2019)."], "quench_ps": 13.8, "partly_crystallised": false, "strongest_bragg_peak_of_the_cations": 0.273, "barriers_ev": {"electrons": 1.134, "holes": 1.526}, "r2scan_gap_at_one_k_point_ev": 2.389, "largest_force_left_ev_angstrom": 0.081, "structure_from_learned_potential": {"lattice_angstrom": [[9.567, 5.524, 0.0], [-9.567, 5.524, 0.0], [0.0, 0.0, 45.231]], "sites_fractional": [["Ga", 0.0026, 0.5079, 0.6186], ["Ga", 0.1719, 0.8385, 0.6224], ["Ga", 0.0016, 0.0079, 0.6227], ["Ga", 0.1672, 0.3374, 0.6206], ["Ga", 0.3374, 0.672, 0.6204], ["Ga", 0.3398, 0.1687, 0.6204], ["Ga", 0.5007, 0.4986, 0.62], ["Ga", 0.6674, 0.8335, 0.6193], ["Ga", 0.5058, 0.0063, 0.6208], ["Ga", 0.6745, 0.3444, 0.6192], ["Ga", 0.8378, 0.6739, 0.6215], ["Ga", 0.8354, 0.1718, 0.6111], ["N", 0.1721, 0.6736, 0.6061], ["N", 0.3375, 0.002, 0.6062], ["N", 0.17, 0.1705, 0.6072], ["N", 0.3345, 0.5038, 0.6062], ["N", 0.5031, 0.8385, 0.606], ["N", 0.5039, 0.3357, 0.6053], ["N", 0.6684, 0.667, 0.6061], ["N", 0.8348, 0.0033, 0.6057], ["N", 0.6692, 0.1731, 0.6051], ["N", 0.8383, 0.5094, 0.6048], ["N", 0.0056, 0.8425, 0.6075], ["N", 0.0026, 0.3387, 0.605], ["Ga", 0.1682, 0.6688, 0.5631], ["Ga", 0.333, 0.9998, 0.5633], ["Ga", 0.1671, 0.1668, 0.5637], ["Ga", 0.334, 0.501, 0.5631], ["Ga", 0.4999, 0.8338, 0.563], ["Ga", 0.5, 0.3336, 0.5627], ["Ga", 0.6672, 0.6658, 0.5631], ["Ga", 0.8339, 0.9982, 0.5619], ["Ga", 0.6643, 0.1671, 0.5617], ["Ga", 0.8338, 0.5017, 0.5625], ["Ga", 0.0012, 0.8345, 0.564], ["Ga", 0.0028, 0.3362, 0.5615], ["N", 0.0, 0.5, 0.5488], ["N", 0.1667, 0.8333, 0.5488], ["N", 0.0, 0.0, 0.5488], ["N", 0.1667, 0.3333, 0.5488], ["N", 0.3333, 0.6667, 0.5488], ["N", 0.3333, 0.1667, 0.5488], ["N", 0.5, 0.5, 0.5488], ["N", 0.6667, 0.8333, 0.5488], ["N", 0.5, 0.0, 0.5488], ["N", 0.6667, 0.3333, 0.5488], ["N", 0.8333, 0.6667, 0.5488], ["N", 0.8333, 0.1667, 0.5488], ["Ga", 0.0, 0.5, 0.5055], ["Ga", 0.1667, 0.8333, 0.5055], ["Ga", 0.0, 0.0, 0.5055], ["Ga", 0.1667, 0.3333, 0.5055], ["Ga", 0.3333, 0.6667, 0.5055], ["Ga", 0.3333, 0.1667, 0.5055], ["Ga", 0.5, 0.5, 0.5055], ["Ga", 0.6667, 0.8333, 0.5055], ["Ga", 0.5, 0.0, 0.5055], ["Ga", 0.6667, 0.3333, 0.5055], ["Ga", 0.8333, 0.6667, 0.5055], ["Ga", 0.8333, 0.1667, 0.5055], ["N", 0.1667, 0.6667, 0.4913], ["N", 0.3333, 1.0, 0.4913], ["N", 0.1667, 0.1667, 0.4913], ["N", 0.3333, 0.5, 0.4913], ["N", 0.5, 0.8333, 0.4913], ["N", 0.5, 0.3333, 0.4913], ["N", 0.6667, 0.6667, 0.4913], ["N", 0.8333, 1.0, 0.4913], ["N", 0.6667, 0.1667, 0.4913], ["N", 0.8333, 0.5, 0.4913], ["N", 0.0, 0.8333, 0.4913], ["N", 1.0, 0.3333, 0.4913], ["Ga", 0.1667, 0.6667, 0.4481], ["Ga", 0.3333, 1.0, 0.4481], ["Ga", 0.1667, 0.1667, 0.4481], ["Ga", 0.3333, 0.5, 0.4481], ["Ga", 0.5, 0.8333, 0.4481], ["Ga", 0.5, 0.3333, 0.4481], ["Ga", 0.6667, 0.6667, 0.4481], ["Ga", 0.8333, 1.0, 0.4481], ["Ga", 0.6667, 0.1667, 0.4481], ["Ga", 0.8333, 0.5, 0.4481], ["Ga", 0.0, 0.8333, 0.4481], ["Ga", 1.0, 0.3333, 0.4481], ["N", 0.0, 0.5, 0.4339], ["N", 0.1667, 0.8333, 0.4339], ["N", 0.0, 0.0, 0.4339], ["N", 0.1667, 0.3333, 0.4339], ["N", 0.3333, 0.6667, 0.4339], ["N", 0.3333, 0.1667, 0.4339], ["N", 0.5, 0.5, 0.4339], ["N", 0.6667, 0.8333, 0.4339], ["N", 0.5, 0.0, 0.4339], ["N", 0.6667, 0.3333, 0.4339], ["N", 0.8333, 0.6667, 0.4339], ["N", 0.8333, 0.1667, 0.4339], ["Ga", 0.0, 0.5, 0.3906], ["Ga", 0.1667, 0.8333, 0.3906], ["Ga", 0.0, 0.0, 0.3906], ["Ga", 0.1667, 0.3333, 0.3906], ["Ga", 0.3333, 0.6667, 0.3906], ["Ga", 0.3333, 0.1667, 0.3906], ["Ga", 0.5, 0.5, 0.3906], ["Ga", 0.6667, 0.8333, 0.3906], ["Ga", 0.5, 0.0, 0.3906], ["Ga", 0.6667, 0.3333, 0.3906], ["Ga", 0.8333, 0.6667, 0.3906], ["Ga", 0.8333, 0.1667, 0.3906], ["N", 0.1667, 0.6667, 0.3765], ["N", 0.3333, 1.0, 0.3765], ["N", 0.1667, 0.1667, 0.3765], ["N", 0.3333, 0.5, 0.3765], ["N", 0.5, 0.8333, 0.3765], ["N", 0.5, 0.3333, 0.3765], ["N", 0.6667, 0.6667, 0.3765], ["N", 0.8333, 1.0, 0.3765], ["N", 0.6667, 0.1667, 0.3765], ["N", 0.8333, 0.5, 0.3765], ["N", 0.0, 0.8333, 0.3765], ["N", 1.0, 0.3333, 0.3765], ["H", 0.3333, 1.0, 0.3539], ["H", 0.1667, 0.1667, 0.3539], ["H", 0.3333, 0.5, 0.3539], ["H", 0.5, 0.8333, 0.3539], ["H", 0.6667, 0.6667, 0.3539], ["H", 0.6667, 0.1667, 0.3539], ["H", 0.8333, 0.5, 0.3539], ["H", 0.0, 0.8333, 0.3539], ["H", 1.0, 0.3333, 0.3539], ["Ga", 0.9947, 0.497, 0.0022], ["Ga", 0.1639, 0.8329, 0.0029], ["Ga", 0.9954, 0.9986, 0.9997], ["Ga", 0.1641, 0.3334, 0.9999], ["Ga", 0.3246, 0.6629, 0.0001], ["Ga", 0.3298, 0.1671, 0.9999], ["Ga", 0.4936, 0.4991, 0.9991], ["Ga", 0.6609, 0.8324, 0.0001], ["Ga", 0.4978, 0.999, 0.9995], ["Ga", 0.661, 0.3344, 0.9996], ["Ga", 0.8276, 0.6665, 0.0025], ["Ga", 0.8311, 0.1671, 0.9997], ["N", 0.1604, 0.6645, 0.0157], ["N", 0.3331, 0.0019, 0.014], ["N", 0.163, 0.1652, 0.0139], ["N", 0.3293, 0.4986, 0.0143], ["N", 0.4952, 0.8325, 0.0139], ["N", 0.4947, 0.3332, 0.014], ["N", 0.6598, 0.666, 0.0143], ["N", 0.8281, 0.9989, 0.0138], ["N", 0.6636, 0.167, 0.0134], ["N", 0.8269, 0.498, 0.0149], ["N", 0.996, 0.8341, 0.0151], ["N", 0.9966, 0.3308, 0.0146], ["Ga", 0.1663, 0.6662, 0.0581], ["Ga", 0.3342, 0.001, 0.0574], ["Ga", 0.1664, 0.1665, 0.0571], ["Ga", 0.333, 0.4998, 0.0572], ["Ga", 0.4994, 0.8333, 0.0572], ["Ga", 0.4994, 0.3336, 0.0572], ["Ga", 0.6651, 0.6665, 0.0575], ["Ga", 0.8327, 0.9998, 0.0571], ["Ga", 0.6665, 0.1669, 0.0569], ["Ga", 0.8323, 0.4994, 0.0578], ["Ga", 0.9995, 0.834, 0.0579], ["Ga", 0.9998, 0.3326, 0.0576], ["N", 0.0, 0.5, 0.0716], ["N", 0.1667, 0.8333, 0.0716], ["N", 0.0, 0.0, 0.0716], ["N", 0.1667, 0.3333, 0.0716], ["N", 0.3333, 0.6667, 0.0716], ["N", 0.3333, 0.1667, 0.0716], ["N", 0.5, 0.5, 0.0716], ["N", 0.6667, 0.8333, 0.0716], ["N", 0.5, 0.0, 0.0716], ["N", 0.6667, 0.3333, 0.0716], ["N", 0.8333, 0.6667, 0.0716], ["N", 0.8333, 0.1667, 0.0716], ["Ga", 0.0, 0.5, 0.1148], ["Ga", 0.1667, 0.8333, 0.1148], ["Ga", 0.0, 0.0, 0.1148], ["Ga", 0.1667, 0.3333, 0.1148], ["Ga", 0.3333, 0.6667, 0.1148], ["Ga", 0.3333, 0.1667, 0.1148], ["Ga", 0.5, 0.5, 0.1148], ["Ga", 0.6667, 0.8333, 0.1148], ["Ga", 0.5, 0.0, 0.1148], ["Ga", 0.6667, 0.3333, 0.1148], ["Ga", 0.8333, 0.6667, 0.1148], ["Ga", 0.8333, 0.1667, 0.1148], ["N", 0.1667, 0.6667, 0.129], ["N", 0.3333, 1.0, 0.129], ["N", 0.1667, 0.1667, 0.129], ["N", 0.3333, 0.5, 0.129], ["N", 0.5, 0.8333, 0.129], ["N", 0.5, 0.3333, 0.129], ["N", 0.6667, 0.6667, 0.129], ["N", 0.8333, 1.0, 0.129], ["N", 0.6667, 0.1667, 0.129], ["N", 0.8333, 0.5, 0.129], ["N", 0.0, 0.8333, 0.129], ["N", 1.0, 0.3333, 0.129], ["Ga", 0.1667, 0.6667, 0.1723], ["Ga", 0.3333, 1.0, 0.1723], ["Ga", 0.1667, 0.1667, 0.1723], ["Ga", 0.3333, 0.5, 0.1723], ["Ga", 0.5, 0.8333, 0.1723], ["Ga", 0.5, 0.3333, 0.1723], ["Ga", 0.6667, 0.6667, 0.1723], ["Ga", 0.8333, 1.0, 0.1723], ["Ga", 0.6667, 0.1667, 0.1723], ["Ga", 0.8333, 0.5, 0.1723], ["Ga", 0.0, 0.8333, 0.1723], ["Ga", 1.0, 0.3333, 0.1723], ["N", 0.0, 0.5, 0.1864], ["N", 0.1667, 0.8333, 0.1864], ["N", 0.0, 0.0, 0.1864], ["N", 0.1667, 0.3333, 0.1864], ["N", 0.3333, 0.6667, 0.1864], ["N", 0.3333, 0.1667, 0.1864], ["N", 0.5, 0.5, 0.1864], ["N", 0.6667, 0.8333, 0.1864], ["N", 0.5, 0.0, 0.1864], ["N", 0.6667, 0.3333, 0.1864], ["N", 0.8333, 0.6667, 0.1864], ["N", 0.8333, 0.1667, 0.1864], ["Ga", 0.0, 0.5, 0.2297], ["Ga", 0.1667, 0.8333, 0.2297], ["Ga", 0.0, 0.0, 0.2297], ["Ga", 0.1667, 0.3333, 0.2297], ["Ga", 0.3333, 0.6667, 0.2297], ["Ga", 0.3333, 0.1667, 0.2297], ["Ga", 0.5, 0.5, 0.2297], ["Ga", 0.6667, 0.8333, 0.2297], ["Ga", 0.5, 0.0, 0.2297], ["Ga", 0.6667, 0.3333, 0.2297], ["Ga", 0.8333, 0.6667, 0.2297], ["Ga", 0.8333, 0.1667, 0.2297], ["N", 0.1667, 0.6667, 0.2438], ["N", 0.3333, 1.0, 0.2438], ["N", 0.1667, 0.1667, 0.2438], ["N", 0.3333, 0.5, 0.2438], ["N", 0.5, 0.8333, 0.2438], ["N", 0.5, 0.3333, 0.2438], ["N", 0.6667, 0.6667, 0.2438], ["N", 0.8333, 1.0, 0.2438], ["N", 0.6667, 0.1667, 0.2438], ["N", 0.8333, 0.5, 0.2438], ["N", 0.0, 0.8333, 0.2438], ["N", 1.0, 0.3333, 0.2438], ["H", 0.3333, 1.0, 0.2664], ["H", 0.1667, 0.1667, 0.2664], ["H", 0.3333, 0.5, 0.2664], ["H", 0.5, 0.8333, 0.2664], ["H", 0.6667, 0.6667, 0.2664], ["H", 0.6667, 0.1667, 0.2664], ["H", 0.8333, 0.5, 0.2664], ["H", 0.0, 0.8333, 0.2664], ["H", 1.0, 0.3333, 0.2664], ["O", 0.5299, 0.0279, 0.6611], ["Tm", 0.9476, 0.0629, 0.8208], ["O", 0.8576, 0.6839, 0.6617], ["Tm", 0.8637, 0.5224, 0.6867], ["O", 0.5344, 0.7896, 0.7747], ["Tm", 0.3089, 0.3114, 0.684], ["O", 0.7678, 0.1272, 0.7224], ["O", 0.3472, 0.6801, 0.6621], ["O", 0.3243, 0.1656, 0.9578], ["O", 0.8285, 0.6708, 0.9616], ["O", 0.9316, 0.4919, 0.7802], ["O", 0.4511, 0.0389, 0.7196], ["Tm", 0.6103, 0.4567, 0.7442], ["O", 0.3454, 0.8471, 0.9024], ["O", 0.3643, 0.178, 0.6606], ["O", 0.4313, 0.8714, 0.8354], ["Tm", 0.8896, 0.6485, 0.8058], ["Tm", 0.3677, 0.8647, 0.6878], ["O", 0.6681, 0.2001, 0.851], ["O", 0.2638, 0.7008, 0.7214], ["O", 0.1562, 0.3272, 0.9593], ["Y", 0.0821, 0.6561, 0.7481], ["O", 0.5587, 0.8428, 0.7135], ["O", 0.8686, 0.9304, 0.785], ["O", 0.3129, 0.4801, 0.7096], ["Tm", 0.3462, 0.5092, 0.8807], ["O", 0.5022, 0.4991, 0.9582], ["O", 0.2295, 0.678, 0.7893], ["Tm", 0.68, 0.7595, 0.8648], ["O", 0.191, 0.1387, 0.7775], ["O", 0.9788, 0.2636, 0.8304], ["O", 0.188, 0.8486, 0.6634], ["O", 0.7338, 0.62, 0.7758], ["Y", 0.5741, 0.992, 0.7509], ["Tm", 0.7099, 0.7825, 0.7564], ["Y", 0.7871, 0.9905, 0.6912], ["O", 0.6668, 0.0231, 0.9031], ["O", 0.6383, 0.3233, 0.9589], ["Tm", 0.2863, 0.1351, 0.8705], ["O", 0.4111, 0.2247, 0.8337], ["Tm", 0.3746, 0.6169, 0.7466], ["Tm", 0.033, 0.378, 0.9315], ["O", 0.7027, 0.1772, 0.7789], ["O", 0.655, 0.8298, 0.958], ["O", 0.3214, 0.487, 0.7859], ["O", 0.44, 0.2934, 0.7172], ["Tm", 0.5179, 0.6587, 0.6852], ["O", 0.1909, 0.876, 0.8535], ["Tm", 0.4907, 0.3392, 0.9303], ["Tm", 0.5085, 0.0045, 0.8728], ["Tm", 0.0027, 0.8602, 0.8758], ["O", 0.9892, 0.6662, 0.8965], ["O", 0.3162, 0.309, 0.8981], ["Tm", 0.826, 0.9975, 0.9318], ["O", 0.7154, 0.3751, 0.7201], ["O", 0.4793, 0.479, 0.6605], ["O", 0.4984, 0.9972, 0.9574], ["Tm", 0.3134, 0.9832, 0.9343], ["O", 0.8285, 0.7022, 0.8476], ["O", 0.9803, 0.4915, 0.9615], ["O", 0.7764, 0.9728, 0.85], ["O", 0.5007, 0.3093, 0.7776], ["Tm", 0.8444, 0.1826, 0.8699], ["O", 0.0035, 0.4641, 0.7192], ["O", 0.154, 0.3396, 0.6609], ["O", 0.9873, 0.0083, 0.9592], ["O", 0.841, 0.3368, 0.9026], ["Tm", 0.5672, 0.1934, 0.8084], ["O", 0.0092, 0.5124, 0.6584], ["Tm", 0.412, 0.6824, 0.8146], ["O", 0.973, 0.5537, 0.8408], ["O", 0.4716, 0.1475, 0.9032], ["Tm", 0.0683, 0.4714, 0.8136], ["Tm", 0.3391, 0.3131, 0.8007], ["O", 0.8216, 0.8319, 0.9035], ["Tm", 0.15, 0.166, 0.9331], ["O", 0.1598, 0.8348, 0.9622], ["Tm", 0.0303, 0.9527, 0.7563], ["Tm", 0.9944, 0.6668, 0.9428], ["Tm", 0.6719, 0.6614, 0.9336], ["Tm", 0.4614, 0.7941, 0.9341], ["O", 0.8672, 0.8999, 0.7223], ["O", 0.984, 0.1783, 0.9068], ["O", 0.2388, 0.5664, 0.8455], ["Tm", 0.5441, 0.2094, 0.6864], ["O", 0.8281, 0.1705, 0.9582], ["O", 0.0877, 0.055, 0.8501], ["O", 0.6671, 0.8248, 0.6593], ["O", 0.5198, 0.6833, 0.9021], ["Y", 0.803, 0.4817, 0.8757], ["Tm", 0.8363, 0.3148, 0.7455], ["Tm", 0.6733, 0.1857, 0.9336], ["O", 0.0668, 0.8094, 0.783], ["O", 0.7003, 0.358, 0.659], ["Tm", 0.16, 0.5096, 0.6866], ["O", 0.9595, 0.701, 0.7185], ["O", 0.1835, 0.5289, 0.9028], ["Tm", 0.2591, 0.8679, 0.8093], ["O", 0.1705, 0.008, 0.7204], ["O", 0.976, 0.0129, 0.6629], ["O", 0.3098, 0.662, 0.9608], ["O", 0.4989, 0.5961, 0.8439], ["Tm", 0.3496, 0.1229, 0.7466], ["O", 0.5658, 0.6099, 0.7295], ["Tm", 0.0225, 0.8684, 0.6867], ["O", 0.4116, 0.0219, 0.7819], ["O", 0.1607, 0.0003, 0.9075], ["O", 0.6519, 0.5003, 0.9029], ["Tm", 0.1758, 0.683, 0.8743]]}, "structure_after_r2scan": {"lattice_angstrom": [[9.567, 5.524, 0.0], [-9.567, 5.524, 0.0], [0.0, 0.0, 45.231]], "sites_fractional": [["Ga", 0.0023, 0.5044, 0.6186], ["Ga", 0.1696, 0.8359, 0.6211], ["Ga", 0.9994, 0.0062, 0.6213], ["Ga", 0.168, 0.3325, 0.6208], ["Ga", 0.3356, 0.6669, 0.6202], ["Ga", 0.3425, 0.1656, 0.6212], ["Ga", 0.4976, 0.4929, 0.6213], ["Ga", 0.6643, 0.8276, 0.6193], ["Ga", 0.5047, 0.0013, 0.621], ["Ga", 0.6739, 0.3413, 0.6203], ["Ga", 0.836, 0.6707, 0.6217], ["Ga", 0.8348, 0.1692, 0.6116], ["N", 0.1712, 0.6706, 0.6059], ["N", 0.3378, 0.9989, 0.6061], ["N", 0.1719, 0.1672, 0.6071], ["N", 0.3336, 0.4998, 0.6062], ["N", 0.5009, 0.8338, 0.6059], ["N", 0.5045, 0.333, 0.6057], ["N", 0.666, 0.6618, 0.6064], ["N", 0.8308, 0.9991, 0.6053], ["N", 0.6678, 0.17, 0.6057], ["N", 0.8376, 0.5064, 0.6053], ["N", 0.0029, 0.8393, 0.6071], ["N", 0.003, 0.3355, 0.6052], ["Ga", 0.1682, 0.6683, 0.5631], ["Ga", 0.3335, 0.9998, 0.5634], ["Ga", 0.168, 0.1666, 0.5638], ["Ga", 0.3339, 0.5003, 0.5633], ["Ga", 0.4996, 0.8333, 0.5631], ["Ga", 0.5002, 0.3335, 0.5632], ["Ga", 0.6665, 0.6647, 0.5634], ["Ga", 0.8331, 0.9977, 0.5619], ["Ga", 0.6642, 0.167, 0.5621], ["Ga", 0.8335, 0.5014, 0.5628], ["Ga", 0.0005, 0.8337, 0.5638], ["Ga", 0.0028, 0.3358, 0.5618], ["N", 0.0, 0.5, 0.5488], ["N", 0.1667, 0.8333, 0.5488], ["N", 0.0, 0.0, 0.5488], ["N", 0.1667, 0.3333, 0.5488], ["N", 0.3333, 0.6667, 0.5488], ["N", 0.3333, 0.1667, 0.5488], ["N", 0.5, 0.5, 0.5488], ["N", 0.6667, 0.8333, 0.5488], ["N", 0.5, 0.0, 0.5488], ["N", 0.6667, 0.3333, 0.5488], ["N", 0.8333, 0.6667, 0.5488], ["N", 0.8333, 0.1667, 0.5488], ["Ga", 0.0, 0.5, 0.5055], ["Ga", 0.1667, 0.8333, 0.5055], ["Ga", 0.0, 0.0, 0.5055], ["Ga", 0.1667, 0.3333, 0.5055], ["Ga", 0.3333, 0.6667, 0.5055], ["Ga", 0.3333, 0.1667, 0.5055], ["Ga", 0.5, 0.5, 0.5055], ["Ga", 0.6667, 0.8333, 0.5055], ["Ga", 0.5, 0.0, 0.5055], ["Ga", 0.6667, 0.3333, 0.5055], ["Ga", 0.8333, 0.6667, 0.5055], ["Ga", 0.8333, 0.1667, 0.5055], ["N", 0.1667, 0.6667, 0.4913], ["N", 0.3333, 1.0, 0.4913], ["N", 0.1667, 0.1667, 0.4913], ["N", 0.3333, 0.5, 0.4913], ["N", 0.5, 0.8333, 0.4913], ["N", 0.5, 0.3333, 0.4913], ["N", 0.6667, 0.6667, 0.4913], ["N", 0.8333, 1.0, 0.4913], ["N", 0.6667, 0.1667, 0.4913], ["N", 0.8333, 0.5, 0.4913], ["N", 0.0, 0.8333, 0.4913], ["N", 1.0, 0.3333, 0.4913], ["Ga", 0.1667, 0.6667, 0.4481], ["Ga", 0.3333, 1.0, 0.4481], ["Ga", 0.1667, 0.1667, 0.4481], ["Ga", 0.3333, 0.5, 0.4481], ["Ga", 0.5, 0.8333, 0.4481], ["Ga", 0.5, 0.3333, 0.4481], ["Ga", 0.6667, 0.6667, 0.4481], ["Ga", 0.8333, 1.0, 0.4481], ["Ga", 0.6667, 0.1667, 0.4481], ["Ga", 0.8333, 0.5, 0.4481], ["Ga", 0.0, 0.8333, 0.4481], ["Ga", 1.0, 0.3333, 0.4481], ["N", 0.0, 0.5, 0.4339], ["N", 0.1667, 0.8333, 0.4339], ["N", 0.0, 0.0, 0.4339], ["N", 0.1667, 0.3333, 0.4339], ["N", 0.3333, 0.6667, 0.4339], ["N", 0.3333, 0.1667, 0.4339], ["N", 0.5, 0.5, 0.4339], ["N", 0.6667, 0.8333, 0.4339], ["N", 0.5, 0.0, 0.4339], ["N", 0.6667, 0.3333, 0.4339], ["N", 0.8333, 0.6667, 0.4339], ["N", 0.8333, 0.1667, 0.4339], ["Ga", 0.0, 0.5, 0.3906], ["Ga", 0.1667, 0.8333, 0.3906], ["Ga", 0.0, 0.0, 0.3906], ["Ga", 0.1667, 0.3333, 0.3906], ["Ga", 0.3333, 0.6667, 0.3906], ["Ga", 0.3333, 0.1667, 0.3906], ["Ga", 0.5, 0.5, 0.3906], ["Ga", 0.6667, 0.8333, 0.3906], ["Ga", 0.5, 0.0, 0.3906], ["Ga", 0.6667, 0.3333, 0.3906], ["Ga", 0.8333, 0.6667, 0.3906], ["Ga", 0.8333, 0.1667, 0.3906], ["N", 0.1667, 0.6667, 0.3765], ["N", 0.3333, 1.0, 0.3765], ["N", 0.1667, 0.1667, 0.3765], ["N", 0.3333, 0.5, 0.3765], ["N", 0.5, 0.8333, 0.3765], ["N", 0.5, 0.3333, 0.3765], ["N", 0.6667, 0.6667, 0.3765], ["N", 0.8333, 1.0, 0.3765], ["N", 0.6667, 0.1667, 0.3765], ["N", 0.8333, 0.5, 0.3765], ["N", 0.0, 0.8333, 0.3765], ["N", 1.0, 0.3333, 0.3765], ["H", 0.3333, 1.0, 0.3539], ["H", 0.1667, 0.1667, 0.3539], ["H", 0.3333, 0.5, 0.3539], ["H", 0.5, 0.8333, 0.3539], ["H", 0.6667, 0.6667, 0.3539], ["H", 0.6667, 0.1667, 0.3539], ["H", 0.8333, 0.5, 0.3539], ["H", 0.0, 0.8333, 0.3539], ["H", 1.0, 0.3333, 0.3539], ["Ga", 0.9967, 0.4966, 0.0016], ["Ga", 0.1661, 0.8327, 0.0035], ["Ga", 0.9978, 0.9986, 0.9998], ["Ga", 0.1663, 0.3336, 0.9996], ["Ga", 0.3263, 0.6619, 0.0008], ["Ga", 0.3324, 0.1672, 0.0], ["Ga", 0.4963, 0.4984, 0.9992], ["Ga", 0.6633, 0.8318, 0.0001], ["Ga", 0.501, 0.9985, 0.9993], ["Ga", 0.6635, 0.3329, 0.9994], ["Ga", 0.831, 0.6662, 0.0027], ["Ga", 0.8335, 0.1669, 0.9993], ["N", 0.1616, 0.6636, 0.0158], ["N", 0.3362, 0.0021, 0.014], ["N", 0.1655, 0.1654, 0.0139], ["N", 0.3319, 0.4975, 0.0144], ["N", 0.4976, 0.8319, 0.0141], ["N", 0.4978, 0.333, 0.0141], ["N", 0.6627, 0.6657, 0.0143], ["N", 0.8303, 0.9989, 0.0137], ["N", 0.6663, 0.1664, 0.0135], ["N", 0.8292, 0.4972, 0.0148], ["N", 0.9985, 0.8344, 0.0153], ["N", 0.9987, 0.331, 0.0144], ["Ga", 0.1661, 0.6658, 0.0582], ["Ga", 0.3348, 0.0013, 0.0574], ["Ga", 0.1667, 0.1667, 0.057], ["Ga", 0.3333, 0.4994, 0.0572], ["Ga", 0.4998, 0.8334, 0.0572], ["Ga", 0.4999, 0.3336, 0.0571], ["Ga", 0.6654, 0.6664, 0.0574], ["Ga", 0.8329, 0.0, 0.057], ["Ga", 0.6668, 0.1667, 0.0568], ["Ga", 0.8326, 0.4991, 0.0576], ["Ga", 0.9997, 0.8341, 0.058], ["Ga", 1.0, 0.3327, 0.0573], ["N", 0.0, 0.5, 0.0716], ["N", 0.1667, 0.8333, 0.0716], ["N", 0.0, 0.0, 0.0716], ["N", 0.1667, 0.3333, 0.0716], ["N", 0.3333, 0.6667, 0.0716], ["N", 0.3333, 0.1667, 0.0716], ["N", 0.5, 0.5, 0.0716], ["N", 0.6667, 0.8333, 0.0716], ["N", 0.5, 0.0, 0.0716], ["N", 0.6667, 0.3333, 0.0716], ["N", 0.8333, 0.6667, 0.0716], ["N", 0.8333, 0.1667, 0.0716], ["Ga", 0.0, 0.5, 0.1148], ["Ga", 0.1667, 0.8333, 0.1148], ["Ga", 0.0, 0.0, 0.1148], ["Ga", 0.1667, 0.3333, 0.1148], ["Ga", 0.3333, 0.6667, 0.1148], ["Ga", 0.3333, 0.1667, 0.1148], ["Ga", 0.5, 0.5, 0.1148], ["Ga", 0.6667, 0.8333, 0.1148], ["Ga", 0.5, 0.0, 0.1148], ["Ga", 0.6667, 0.3333, 0.1148], ["Ga", 0.8333, 0.6667, 0.1148], ["Ga", 0.8333, 0.1667, 0.1148], ["N", 0.1667, 0.6667, 0.129], ["N", 0.3333, 1.0, 0.129], ["N", 0.1667, 0.1667, 0.129], ["N", 0.3333, 0.5, 0.129], ["N", 0.5, 0.8333, 0.129], ["N", 0.5, 0.3333, 0.129], ["N", 0.6667, 0.6667, 0.129], ["N", 0.8333, 1.0, 0.129], ["N", 0.6667, 0.1667, 0.129], ["N", 0.8333, 0.5, 0.129], ["N", 0.0, 0.8333, 0.129], ["N", 1.0, 0.3333, 0.129], ["Ga", 0.1667, 0.6667, 0.1723], ["Ga", 0.3333, 1.0, 0.1723], ["Ga", 0.1667, 0.1667, 0.1723], ["Ga", 0.3333, 0.5, 0.1723], ["Ga", 0.5, 0.8333, 0.1723], ["Ga", 0.5, 0.3333, 0.1723], ["Ga", 0.6667, 0.6667, 0.1723], ["Ga", 0.8333, 1.0, 0.1723], ["Ga", 0.6667, 0.1667, 0.1723], ["Ga", 0.8333, 0.5, 0.1723], ["Ga", 0.0, 0.8333, 0.1723], ["Ga", 1.0, 0.3333, 0.1723], ["N", 0.0, 0.5, 0.1864], ["N", 0.1667, 0.8333, 0.1864], ["N", 0.0, 0.0, 0.1864], ["N", 0.1667, 0.3333, 0.1864], ["N", 0.3333, 0.6667, 0.1864], ["N", 0.3333, 0.1667, 0.1864], ["N", 0.5, 0.5, 0.1864], ["N", 0.6667, 0.8333, 0.1864], ["N", 0.5, 0.0, 0.1864], ["N", 0.6667, 0.3333, 0.1864], ["N", 0.8333, 0.6667, 0.1864], ["N", 0.8333, 0.1667, 0.1864], ["Ga", 0.0, 0.5, 0.2297], ["Ga", 0.1667, 0.8333, 0.2297], ["Ga", 0.0, 0.0, 0.2297], ["Ga", 0.1667, 0.3333, 0.2297], ["Ga", 0.3333, 0.6667, 0.2297], ["Ga", 0.3333, 0.1667, 0.2297], ["Ga", 0.5, 0.5, 0.2297], ["Ga", 0.6667, 0.8333, 0.2297], ["Ga", 0.5, 0.0, 0.2297], ["Ga", 0.6667, 0.3333, 0.2297], ["Ga", 0.8333, 0.6667, 0.2297], ["Ga", 0.8333, 0.1667, 0.2297], ["N", 0.1667, 0.6667, 0.2438], ["N", 0.3333, 1.0, 0.2438], ["N", 0.1667, 0.1667, 0.2438], ["N", 0.3333, 0.5, 0.2438], ["N", 0.5, 0.8333, 0.2438], ["N", 0.5, 0.3333, 0.2438], ["N", 0.6667, 0.6667, 0.2438], ["N", 0.8333, 1.0, 0.2438], ["N", 0.6667, 0.1667, 0.2438], ["N", 0.8333, 0.5, 0.2438], ["N", 0.0, 0.8333, 0.2438], ["N", 1.0, 0.3333, 0.2438], ["H", 0.3333, 1.0, 0.2664], ["H", 0.1667, 0.1667, 0.2664], ["H", 0.3333, 0.5, 0.2664], ["H", 0.5, 0.8333, 0.2664], ["H", 0.6667, 0.6667, 0.2664], ["H", 0.6667, 0.1667, 0.2664], ["H", 0.8333, 0.5, 0.2664], ["H", 0.0, 0.8333, 0.2664], ["H", 1.0, 0.3333, 0.2664], ["O", 0.5268, 0.0105, 0.6616], ["Tm", 0.9582, 0.0537, 0.8169], ["O", 0.8573, 0.683, 0.6621], ["Tm", 0.868, 0.5229, 0.6864], ["O", 0.5216, 0.7712, 0.7746], ["Tm", 0.2874, 0.2708, 0.6871], ["O", 0.7277, 0.1298, 0.7145], ["O", 0.3407, 0.6687, 0.6622], ["O", 0.3295, 0.1653, 0.958], ["O", 0.836, 0.6706, 0.9621], ["O", 0.9283, 0.4777, 0.7794], ["O", 0.422, 0.0114, 0.72], ["Tm", 0.6015, 0.445, 0.7455], ["O", 0.3466, 0.8426, 0.9039], ["O", 0.3725, 0.168, 0.6611], ["O", 0.4071, 0.8322, 0.8392], ["Tm", 0.8865, 0.6322, 0.8045], ["Tm", 0.3482, 0.8515, 0.6859], ["O", 0.6633, 0.169, 0.848], ["O", 0.2705, 0.6878, 0.7208], ["O", 0.1566, 0.3253, 0.9592], ["Y", 0.0869, 0.6471, 0.7482], ["O", 0.5805, 0.8375, 0.7159], ["O", 0.8654, 0.9316, 0.7794], ["O", 0.2915, 0.4453, 0.7122], ["Tm", 0.3511, 0.5011, 0.8813], ["O", 0.5081, 0.4959, 0.9584], ["O", 0.2289, 0.6646, 0.7883], ["Tm", 0.6863, 0.7503, 0.8651], ["O", 0.1751, 0.1096, 0.7798], ["O", 0.9762, 0.2477, 0.8279], ["O", 0.1791, 0.8459, 0.6621], ["O", 0.7389, 0.62, 0.7736], ["Y", 0.5564, 0.974, 0.7496], ["Tm", 0.698, 0.7767, 0.7528], ["Y", 0.7699, 0.9827, 0.6894], ["O", 0.6711, 0.0154, 0.9019], ["O", 0.6426, 0.3166, 0.9589], ["Tm", 0.2981, 0.1292, 0.8711], ["O", 0.4245, 0.2233, 0.8346], ["Tm", 0.356, 0.5855, 0.7487], ["Tm", 0.0372, 0.378, 0.9305], ["O", 0.6935, 0.1616, 0.7755], ["O", 0.6583, 0.8267, 0.9581], ["O", 0.2953, 0.4583, 0.7887], ["O", 0.4464, 0.279, 0.7171], ["Tm", 0.5073, 0.6435, 0.6858], ["O", 0.208, 0.8887, 0.8547], ["Tm", 0.4981, 0.3372, 0.9302], ["Tm", 0.5063, 0.9913, 0.8729], ["Tm", 0.0116, 0.8651, 0.8749], ["O", 0.0046, 0.6716, 0.8952], ["O", 0.3232, 0.3039, 0.8989], ["Tm", 0.8297, 0.9942, 0.9315], ["O", 0.7229, 0.3842, 0.7208], ["O", 0.4683, 0.4664, 0.6613], ["O", 0.5035, 0.9929, 0.9574], ["Tm", 0.3187, 0.981, 0.9351], ["O", 0.8354, 0.6924, 0.8476], ["O", 0.9836, 0.4912, 0.9608], ["O", 0.7947, 0.9609, 0.8487], ["O", 0.4816, 0.2945, 0.7779], ["Tm", 0.8472, 0.1689, 0.8681], ["O", 0.0015, 0.4624, 0.7183], ["O", 0.1522, 0.3253, 0.6609], ["O", 0.9908, 0.0071, 0.9594], ["O", 0.8462, 0.3321, 0.9004], ["Tm", 0.5686, 0.1869, 0.8073], ["O", 0.0115, 0.5089, 0.6584], ["Tm", 0.41, 0.6641, 0.8153], ["O", 0.9862, 0.5535, 0.8395], ["O", 0.4784, 0.1427, 0.9032], ["Tm", 0.074, 0.4582, 0.8124], ["Tm", 0.318, 0.2854, 0.804], ["O", 0.8291, 0.8272, 0.9037], ["Tm", 0.1548, 0.1648, 0.9331], ["O", 0.1654, 0.8339, 0.963], ["Tm", 0.0186, 0.9274, 0.7524], ["Tm", 0.0021, 0.6701, 0.9421], ["Tm", 0.6788, 0.6597, 0.9341], ["Tm", 0.4606, 0.7841, 0.9344], ["O", 0.8604, 0.891, 0.7185], ["O", 0.9882, 0.1748, 0.9065], ["O", 0.236, 0.5423, 0.8457], ["Tm", 0.5579, 0.1974, 0.6888], ["O", 0.8312, 0.1683, 0.9579], ["O", 0.1057, 0.065, 0.8483], ["O", 0.6545, 0.8101, 0.6592], ["O", 0.5255, 0.678, 0.9024], ["Y", 0.8211, 0.493, 0.8757], ["Tm", 0.8322, 0.3045, 0.7436], ["Tm", 0.6788, 0.1832, 0.9321], ["O", 0.0644, 0.7959, 0.7835], ["O", 0.7053, 0.3532, 0.66], ["Tm", 0.1586, 0.4933, 0.6863], ["O", 0.9941, 0.7336, 0.7203], ["O", 0.1962, 0.5336, 0.9035], ["Tm", 0.2546, 0.8554, 0.8097], ["O", 0.1639, 0.0529, 0.7167], ["O", 0.9668, 0.0131, 0.6609], ["O", 0.3102, 0.6548, 0.9616], ["O", 0.5036, 0.5855, 0.8445], ["Tm", 0.3386, 0.1149, 0.7469], ["O", 0.5459, 0.5886, 0.7304], ["Tm", 0.0176, 0.8763, 0.6848], ["O", 0.4075, 0.0104, 0.783], ["O", 0.1634, 0.9963, 0.908], ["O", 0.6651, 0.5006, 0.9036], ["Tm", 0.1907, 0.6825, 0.8729]]}, "definitions": "The barrier for holes is the channel's valence edge less the insulator's, and that for electrons is the insulator's conduction edge less the channel's. By our own rule, the glass's valence edge passes over one filled level for every 20 anions, which in oxides usually puts it 0.2 to 0.7 eV under the highest, and with nitrogen can put it further. Its conduction edge passes over up to as many empty levels that are spread over fewer than ten atoms.", "run_times": ["r²SCAN and HSE06 on the channel's crystal in our DFT code (4 atoms): 11 s on 16 vCPUs (Intel Xeon).", "melt, quench and vibrations of the glass with PET-MAD, 6 runs (100 atoms): 1,523 to 2,449 s each on 4 vCPUs (AMD EPYC).", "r²SCAN relaxation of the glass in our DFT code, 6 runs (100 atoms): 182 to 982 s each on 16 vCPUs (AMD EPYC, Intel Xeon).", "levels of the glass in our DFT code, once with HSE06 and twice with dielectric-dependent PBE0, 6 runs (100 atoms): 306 to 554 s each on 16 vCPUs (AMD EPYC, Intel Xeon).", "melt and quench of the insulator on the channel with PET-MAD, 10 runs (277 atoms): 786 to 2,407 s each on 16 vCPUs (AMD EPYC, Intel Xeon).", "r²SCAN relaxation of the stack in our DFT code, 10 runs (367 atoms): 420 to 1,184 s each on 16 vCPUs (AMD EPYC, Intel Xeon)."]}